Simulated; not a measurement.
{"formula": "HgTeO3", "space_group": "P-1", "property": "electric field gradients and quadrupole couplings", "method": {"name": "r²SCAN", "program": "dft", "known_error": "These runs use's own PAW data, which differ from the ground state's."}, "notes": ["The gradients are for atoms at rest. Vzz is the tensor's principal value of largest size. A coupling is the size of eQVzz/h, for the isotope's tabulated quadrupole moment Q (Stone, IAEA, INDC(NDS)-0833, 2021). A site's number counts its element's sites in the structure's order.", "Spin–orbit coupling is left out, which can move the gradients at and beside Hg and Te. In our tests it moved some heavy elements' by next to nothing, and Bi's in Bi₂Se₃ by over half.", "The remaining notes are on the crystal's structure and ground state.", "The gap in r²SCAN is typically 20 to 30% too narrow, by our tests."], "caution": "Some of these results are doubtful; see the notes after them.", "values": {"sites": {"Hg1": {"Vzz_1e21_V_per_m2": -24.3, "asymmetry": 0.94, "Vzz_axis": "at 22° to its shortest bond (to O)", "isotope": "201Hg", "quadrupole_coupling_size_MHz": 228, "highest_NQR_line_MHz": 130}, "Hg2": {"Vzz_1e21_V_per_m2": -47.7, "asymmetry": 0.41, "Vzz_axis": "towards a neighbouring O", "isotope": "201Hg", "quadrupole_coupling_size_MHz": 446, "highest_NQR_line_MHz": 229}, "Te1": {"Vzz_1e21_V_per_m2": -52.6, "asymmetry": 0.37}, "Te2": {"Vzz_1e21_V_per_m2": -51.2, "asymmetry": 0.22}, "O1": {"Vzz_1e21_V_per_m2": 10.9, "asymmetry": 0.62, "isotope": "17O", "quadrupole_coupling_size_MHz": 6.73, "highest_NQR_line_MHz": 1.9}, "O2": {"Vzz_1e21_V_per_m2": 10.2, "asymmetry": 0.09, "isotope": "17O", "quadrupole_coupling_size_MHz": 6.3, "highest_NQR_line_MHz": 1.89}, "O3": {"Vzz_1e21_V_per_m2": 8.89, "asymmetry": 0.92, "isotope": "17O", "quadrupole_coupling_size_MHz": 5.51, "highest_NQR_line_MHz": 1.48}, "O4": {"Vzz_1e21_V_per_m2": 9.73, "asymmetry": 0.54, "isotope": "17O", "quadrupole_coupling_size_MHz": 6.02, "highest_NQR_line_MHz": 1.72}, "O5": {"Vzz_1e21_V_per_m2": 11.6, "asymmetry": 0.71, "isotope": "17O", "quadrupole_coupling_size_MHz": 7.16, "highest_NQR_line_MHz": 1.99}, "O6": {"Vzz_1e21_V_per_m2": -10.7, "asymmetry": 0.91, "isotope": "17O", "quadrupole_coupling_size_MHz": 6.6, "highest_NQR_line_MHz": 1.77}}}, "structure": {"cell": {"a": 6.229, "b": 7.403, "c": 7.597, "alpha": 93.35, "beta": 114.26, "gamma": 92.45}, "sites": [["Hg", "2i", 0.0497, 0.2213, 0.3432], ["Hg", "2i", 0.4324, 0.5615, 0.7324], ["Te", "2i", 0.0046, 0.3474, 0.8238], ["Te", "2i", 0.471, 0.0226, 0.7413], ["O", "2i", 0.2009, 0.5097, 0.362], ["O", "2i", 0.2023, 0.5449, 0.9841], ["O", "2i", 0.2207, 0.3228, 0.6954], ["O", "2i", 0.2523, 0.9598, 0.4854], ["O", "2i", 0.2655, 0.9448, 0.8521], ["O", "2i", 0.3652, 0.1966, 0.2215]], "relaxed_in": "r²SCAN", "starting_structure": "a calculated one from the Materials Project"}, "ground_state": {"method": "r²SCAN", "program": "dft", "energy_above_hull_meV_per_atom": 12, "magnetic_order": "none"}, "notes_on_the_results": {"notes": ["We haven't compared a gradient at Hg1 and Hg2 with measurement, so the known error doesn't cover it.", "Where the asymmetry is near 1, Vzz's sign and axis say little.", "The remaining notes are on the crystal's structure and ground state.", "Only estimates put some other structures of this formula higher, so one may still be lower. They rest partly on a stored DFT result in the DFT code's r²SCAN+rVV10, shifted by a fit to the scale of the DFT code's r²SCAN, and partly on a structure that a learned potential relaxed, and DFT didn't."]}, "run_times": {"this_property": ["r²SCAN single point with electric field gradients (20 atoms, 144 k-points): 75 s on 4 vCPUs (Intel Xeon)."]}}